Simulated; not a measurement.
{"formula": "Sr2Al2GeO7", "space_group": "P2_1", "property": "Seebeck coefficient against doping and temperature", "of": {"carriers": "holes"}, "method": {"name": "Boltzmann equation at a constant relaxation time, on r²SCAN's bands with spin–orbit coupling", "program": "The DFT code and BoltzTraP2 26.3.1", "known_error": "In our only tests with gaps over 1 eV in r²SCAN, on three oxides and TiCoSb, whose gaps reach 2.2 eV, it fell short of all 14 measured coefficients, typically by a third."}, "notes": ["BoltzTraP2 interpolated the bands from 122 k-points that symmetry leaves distinct, and misses further points near the edges by about 2 meV.", "Each mass is that of one parabolic band with as many holes and the same conductivity or Seebeck coefficient.", "The values without an axis are for grains of all orientations side by side. In so low a symmetry the axes are the conductivity's principal ones, which are found anew at each doping and temperature.", "While one sign of carrier conducts, the coefficient depends on how the relaxation time changes with energy, and not on its length. The second set of values has scattering in proportion to the density of states, which in doped crystals missed measurements by more, nearly always falling short, and sometimes had the wrong sign.", "Doping only moves the Fermi level in the static crystal's bands, which is crude at 10²¹ per cm³. Phonon drag and polarons are left out, and whether the crystal can be so doped or so heated isn't calculated.", "The remaining notes are on the crystal's structure and ground state.", "The gap in r²SCAN is typically 20 to 30% too narrow, by our tests."], "caution": "Some of these results are doubtful; see the notes after them.", "values": {"net_doping_per_cm3": [1e+18, 1e+19, 1e+20, 1e+21], "seebeck_coefficient_microvolt_per_K": {"300 K": [728, 529, 333, 146], "600 K": [788, 590, 392, 194], "900 K": [818, 620, 421, 222]}, "seebeck_coefficient_with_scattering_by_density_of_states_microvolt_per_K": {"300 K": [658, 460, 266, 95], "600 K": [753, 555, 358, 167], "900 K": [802, 603, 405, 211]}, "seebeck_coefficient_by_axis_microvolt_per_K": {"best conducting": {"300 K": [728, 530, 334, 151], "600 K": [791, 593, 394, 196], "900 K": [815, 617, 418, 218]}, "second": {"300 K": [729, 531, 333, 136], "600 K": [780, 582, 384, 184], "900 K": [817, 619, 421, 223]}, "third": {"300 K": [715, 517, 323, 160], "600 K": [808, 610, 412, 218], "900 K": [843, 645, 446, 249]}}, "conductivity_over_relaxation_time_1e18_per_ohm_m_s": {"300 K": [0.004, 0.04, 0.4, 3.4], "600 K": [0.0025, 0.025, 0.25, 2.3], "900 K": [0.0018, 0.018, 0.18, 1.7]}, "conductivity_over_relaxation_time_by_axis_1e18_per_ohm_m_s": {"best conducting": {"300 K": [0.0068, 0.068, 0.67, 5.7], "600 K": [0.0044, 0.044, 0.43, 3.9], "900 K": [0.0032, 0.032, 0.31, 2.9]}, "second": {"300 K": [0.0045, 0.045, 0.45, 4.0], "600 K": [0.0027, 0.027, 0.27, 2.4], "900 K": [0.0019, 0.019, 0.19, 1.8]}, "third": {"300 K": [0.0008, 0.0079, 0.077, 0.6], "600 K": [0.00053, 0.0053, 0.052, 0.49], "900 K": [0.00043, 0.0043, 0.042, 0.4]}}, "fermi_level_below_the_valence_band_top_eV": {"300 K": [-0.16, -0.1, -0.04, 0.03], "600 K": [-0.38, -0.26, -0.14, -0.01], "900 K": [-0.61, -0.44, -0.26, -0.07]}, "conductivity_mass_in_electron_masses": {"300 K": [7.0, 7.0, 7.1, 8.2], "600 K": [11, 11, 11, 12], "900 K": [15, 15, 15, 17]}, "seebeck_mass_in_electron_masses": {"300 K": [6.1, 6.1, 6.1, 5.9], "600 K": [4.9, 4.9, 4.9, 4.5], "900 K": [4.1, 4.1, 4.1, 3.9]}, "highest_power_factor_over_relaxation_time_1e10_W_per_m_K2_s": {"300 K": 7.6, "600 K": 8.5, "900 K": 8.3}, "doping_at_that_power_factor_per_cm3": {"300 K": 7e+20, "600 K": 1e+21, "900 K": 1e+21}, "seebeck_coefficient_at_that_power_factor_microvolt_per_K": {"300 K": 176, "600 K": 194, "900 K": 222}, "gap_of_these_bands_eV": 4.31}, "structure": {"cell": {"a": 5.337, "b": 7.921, "c": 7.93, "beta": 90.72}, "sites": [["Sr", "2a", 0.0058, 0, 0.3988], ["Sr", "2a", 0.0176, 0.3219, 0.0749], ["Al", "2a", 0.4681, 0.5225, 0.8949], ["Al", "2a", 0.4991, 0.6673, 0.25], ["Ge", "2a", 0.4644, 0.8097, 0.6082], ["O", "2a", 0.2101, 0.0236, 0.111], ["O", "2a", 0.2135, 0.3069, 0.3924], ["O", "2a", 0.3114, 0.7452, 0.4184], ["O", "2a", 0.3182, 0.335, 0.8236], ["O", "2a", 0.3187, 0.0051, 0.6519], ["O", "2a", 0.3237, 0.5744, 0.0874], ["O", "2a", 0.3295, 0.6747, 0.7572]], "relaxed_in": "r²SCAN", "starting_structure": "a guess, made by putting other elements into another crystal's structure, and relaxing or resizing it with learned potentials"}, "ground_state": {"method": "r²SCAN", "program": "dft", "energy_above_hull_meV_per_atom": 0, "magnetic_order": "none"}, "notes_on_the_results": {"notes": ["The holes are so heavy that they may hop rather than move in bands, which the calculation assumes.", "The bands have a gap of 4.31 eV, against a gap of 4.32 eV without spin–orbit coupling.", "Within 0.3 eV of their top, the valence bands have maxima at the zone-boundary point k = (0.5, 0, 0) (one valley), at the zone-boundary point k = (0.5, 0, −0.5) (one valley, 0.04 eV lower), at a point near k = (0.5, 0.23, −0.5) (2 valleys, 0.24 eV lower) and at the zone-boundary point k = (0.5, 0.5, 0) (one valley, 0.28 eV lower). Here k is in the reciprocal axes of the conventional cell. Valleys with a barrier of under 15 meV between them count as one.", "The highest power factor is sought among the dopings of 10¹⁷ to 10²¹ per cm³ that give the coefficient the carriers' own sign, and leave the Fermi level within 0.5 eV of the gap. At 600 and 900 K it is still rising at one of those limits."]}, "run_times": {"this_property": ["r²SCAN+SOC single point with band energies, 3 runs (24 atoms, 24 k-points): from 73 s (bands at 36 k-points) to 1.9 min (bands at 82 k-points) on 16 vCPUs (Intel Xeon), summing to 4.8 min.", "BoltzTraP2, band interpolation and Boltzmann transport (24 atoms, 30 bands, 122 irreducible k-points): 6 s on 4 vCPUs (AMD EPYC).", "BoltzTraP2, band interpolation and search for valleys (24 atoms, 30 bands, 122 irreducible k-points): 2 s on 4 vCPUs (AMD EPYC).", "Together these used 77 vCPU-minutes."]}}